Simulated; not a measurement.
{"formula": "Rb2Mg2BiAs", "space_group": "P4mm", "property": "band gap", "method": {"name": "HSE06, without phonons or spin–orbit coupling, but for the values that name the coupling", "program": "dft", "known_error": "In our tests on 56 compounds of Tl, Pb or Bi, HSE06 without spin–orbit coupling missed the measured gap by 0.5 eV on average, and was usually too wide."}, "notes": ["The change that spin–orbit coupling makes to the gap is from HSE06 made self-consistent with it.", "In our tests on 16 gaps under 4 eV, HSE06 with the coupling was 0.2 eV narrower than measured on average, and it can be 1 eV narrower in an ionic crystal.", "The remaining notes are on the crystal's structure and ground state.", "The ground state's two gaps alone don't show whether spin–orbit coupling has inverted the bands."], "structure": {"cell": {"a": 4.758, "c": 8.366}, "sites": [["Rb", "1a", 0, 0, 0], ["Rb", "1b", 0.5, 0.5, 0.2849], ["Mg", "2c", 0.5, 0, 0.6624], ["Bi", "1a", 0, 0, 0.4561], ["As", "1b", 0.5, 0.5, 0.8328]], "relaxed_in": "r²SCAN+rVV10", "starting_structure": "a calculated one from the Open Quantum Materials Database"}, "values": {"band_gap_eV": 1.16, "gap_type": "indirect", "valence_top_at": "Z", "conduction_bottom_at": "Γ", "least_direct_gap_eV": 1.23, "least_direct_gap_at": "Γ", "band_gap_with_spin_orbit_eV": 0.7, "least_direct_gap_with_spin_orbit_eV": 0.76}, "ground_state": {"method": "r²SCAN+rVV10", "program": "dft", "energy_above_hull_meV_per_atom": 25, "band_gap_eV": 1.02, "band_gap_with_spin_orbit_eV": 0.6, "magnetic_order": "none"}, "run_times": {"this_property": ["HSE06 single point with band energies (6 atoms, 72 k-points, bands at 3 k-points): 21 s on 16 vCPUs (Intel Xeon).", "HSE06+SOC single point (6 atoms, 72 k-points): 2.3 min on 16 vCPUs (Intel Xeon).", "Together these used 42 vCPU-minutes."]}}